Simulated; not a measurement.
{"formula": "MnV2O4", "space_group": "Fd-3m", "property": "relaxed structure and ground state", "method": {"name": "B3LYP", "program": "dft", "in_general": "The crystal is relaxed with density functional theory in a plane-wave PAW code, using B3LYP, a hybrid functional that was fitted to molecules, with a fifth of exact exchange, with spin. DFT starts from a learned potential's guess (PET-MAD or PET-OMat) where that lies near the starting structure, and from the starting structure too where the guess goes far. A few collinear magnetic orders are tried wherever a moment survives, and the relaxation keeps the starting symmetry unless such an order lowers it. All this is at 0 K, for perfectly ordered crystals, without zero-point energy, spin–orbit coupling, a Hubbard U or long-range dispersion forces. Here r²SCAN relaxes each crystal first and searches its magnetic orders. B3LYP then relaxes it again on a coarser k-mesh, and its energy is corrected to the usual mesh by the change that r²SCAN shows between the two. In HSE06, where we tested it, that leaves an error of about 2 meV per atom in an insulator, and up to 20 in a metal. Where both functionals give a crystal no moments and a gap of over 0.15 eV, and r²SCAN shows that the coarser mesh displaces its structure, that is corrected in the same way."}, "values": {"volume_Å3_per_atom": 11.27, "density_g_per_cm3": 4.65, "band_gap_eV": 2.7, "least_direct_gap_eV": 2.85, "magnetic_order": "ferrimagnetic", "net_spin_moment_μB_per_formula_unit": 3.0, "largest_atomic_spin_moment_μB": 4.02}, "structure": {"origin_choice": 2, "cell": {"a": 8.578}, "sites": [["Mn", "8a", 0.125, 0.125, 0.125], ["V", "16d", 0.5, 0.5, 0.5], ["O", "32e", 0.263, 0.263, 0.263]], "relaxed_in": "B3LYP", "starting_structure": "a measured one from the Crystallography Open Database", "before_relaxation": {"space_group": "Fd-3m", "origin_choice": 2, "cell": {"a": 8.52}, "sites": [["Mn", "8a", 0.125, 0.125, 0.125], ["V", "16d", 0.5, 0.5, 0.5], ["O", "32e", 0.2633, 0.2633, 0.2633]]}}, "measured": ["Measured at an unlisted temperature: a = 8.520 Å (Comptes Rendus Hebdomadaires des Seances de l'Academie des Sciences 255, 2244, 1962; COD 9014940). The relaxed volume is 2.1% larger. In the measured cell, the relaxed fractional coordinates put every atom within 0.01 Å of its measured place."], "notes_on_the_results": {"notes": ["Relaxed MnV₂O₄: space group Fd-3m, 14 atoms in the primitive cell, 11.27 Å³ per atom, 4.65 g/cm³", "Neighbours: Mn has 4 O at 2.05 Å [MnO₄ tetrahedron]. V has 6 O at 2.04 Å [VO₆ octahedron, angles 84 to 96°]. O has 3 V at 2.04 Å and 1 Mn at 2.05 Å. The shortest V–V distance is 3.03 Å, Mn–V 3.56 Å and Mn–Mn 3.71 Å.", "Formation energy: −2.706 eV per atom, from antiferromagnetic δ-Mn (space group Im-3m, not its usual form), bcc V (space group Im-3m) and O₂ molecules.", "Magnetism: undecided, since the states that were compared may fill their orbitals differently. The results here are for the one that ends lowest, which is ferrimagnetic, with a net moment of 3.00 μB per formula unit (μ₀M = 0.443 T). That doubt is from r²SCAN's search. Spins are opposed in half of the V–V pairs at 3.03 Å and in 3/4 of the Mn–V pairs at 3.56 Å. The moments within atomic spheres, whose radii are about 0.4 of each atom's shortest bond and so grow with it, are Mn 4.02; V 1.57 and −1.51; O 0.03 μB. r²SCAN searched the magnetic orders from 11 collinear starts, and its best with opposed spins was then relaxed in B3LYP, as were parallel spins. In B3LYP it lies 38 meV per Mn or V atom below them.", "This order shifts atoms by up to 0.02 Å, which is averaged out in the structure above. Before that averaging, Mn has 4 O (3 at 2.04 and 1 at 2.07 Å).", "r²SCAN had relaxed the crystal to 10.85 Å³ per atom.", "Band gap (B3LYP): 2.70 eV, indirect, from L to a point near k = (0.7, 0.5, 0.3). Both edges belong to the minority spin. The least direct gap within one spin is 2.85 eV, at L. On this structure r²SCAN's gap is 0.30 eV, from L to a point near k = (0.71, 0.55, 0.14), and its least direct gap within one spin is 0.53 eV. Here k is in the reciprocal axes of the conventional cell."]}, "run_times": {"this_calculation": ["r²SCAN single point, 11 runs (14 atoms, spin-polarised): from 4 s (4×4×4 k-mesh) to 29 s (6×6×6 k-mesh) on 4 vCPUs, summing to 1.7 min.", "r²SCAN single point, 3 runs (spin-polarised): from 16 s (14 atoms, 6×6×6 k-mesh) to 52 s (28 atoms, 64 k-points, light settings) on 16 vCPUs, summing to 1.8 min.", "r²SCAN relaxation, 3 runs (spin-polarised): from 6 s (14 atoms, 5×5×5 k-mesh, 5 steps) to 38 s (28 atoms, 64 k-points, 8 steps) on 16 vCPUs (AMD EPYC), summing to 51 s.", "r²SCAN single point, 6 runs (spin-polarised, light settings): from 16 s (14 atoms, 5×5×5 k-mesh) to 59 s (28 atoms, 64 k-points) on 4 vCPUs, summing to 2.8 min.", "r²SCAN single point (28 atoms, 64 k-points, spin-polarised, light settings): 19 s on 16 vCPUs (AMD EPYC).", "B3LYP single point, 2 runs (14 atoms, spin-polarised): 20 s (50 k-points) and 21 s (4×4×4 k-mesh) on 16 vCPUs (AMD EPYC).", "PBEsol+U single point, 2 runs (14 atoms, 16 k-points, spin-polarised): 6 to 10 s each on 4 vCPUs (Intel Xeon).", "PBEsol+U search for the lowest filling of the orbitals, 2 runs (14 atoms, 16 k-points, spin-polarised, light settings): 1.9 to 2.2 min each on 4 vCPUs (Intel Xeon).", "PBEsol+U single point, 4 runs (14 atoms, 16 k-points, spin-polarised): 5 to 37 s each on 4 vCPUs, summing to 82 s.", "B3LYP single point, 3 runs (14 atoms, 4×4×4 k-mesh, spin-polarised): 40 s to 4.7 min each on 16 vCPUs, summing to 8.2 min.", "B3LYP relaxation (14 atoms, 4×4×4 k-mesh, spin-polarised, 6 steps): 97 s on 16 vCPUs (AMD EPYC).", "B3LYP relaxation (14 atoms, 4×4×4 k-mesh, spin-polarised, 7 steps): 13 min on 16 vCPUs (AMD EPYC).", "r²SCAN single point with band energies, 2 runs (14 atoms, 6×6×6 k-mesh, spin-polarised): 8 s (bands at 36 k-points) and 13 s (bands at 102 k-points) on 16 vCPUs (AMD EPYC).", "r²SCAN single point with band energies (14 atoms, 6×6×6 k-mesh, bands at 11 k-points, spin-polarised): 12 s on 4 vCPUs (AMD EPYC).", "B3LYP single point with band energies (14 atoms, 50 k-points, bands at 2 k-points, spin-polarised): 30 s on 16 vCPUs (AMD EPYC).", "Together these used 8.0 vCPU-hours."]}}